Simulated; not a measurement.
{"material": "amorphous SiO₂/largely crystalline HfO₂ with an oxide layer of 75% Y and 25% Tl", "family": "dipole layers between amorphous silica and largely crystalline hafnia", "design": {"dopant": "Tl", "codopant": "Y", "share": 75}, "added_cations_1e14_per_cm2": {"Tl": 1.81, "Y": 5.44}, "method": "Learned potentials made this structure. NEP89 quenched the two films, and PET-MAD relaxed them, and then, with every mass set to 25 u, melted the middle of the stack at 5000 K, held it at 3200 K for 4.5 ps, cooled it to 1400 K in 9 ps and then to 100 K, and relaxed it. r²SCAN at 500 eV (PAW, Γ point, dipole correction) then relaxed it for up to 12 steps, towards 0.12 eV/Å. Atoms tagged 0 stayed where the potentials put them, and those tagged 2 moved as one body. The undoped stacks' and crystalline oxides' values were calculated beforehand in the DFT code, with the same PAW files. A threshold shift is the vacuum step of a blank, which is the same stack with a layer of HfO₂, less this stack's.", "check_against_measurements": "This method missed its check: for six elements, differences between mean shifts were 0.32 V off, where 0.25 was allowed and predicting no change gives 0.44. That supports a large change's direction, and not its size. The other quantities are unchecked. No measured shift was compared for Tl. Measured with Y alone, in other stacks: −0.14 V for 0.1 nm of its oxide, and −0.22 V for 0.7 nm (Zheng et al., IEEE Transactions on Electron Devices, 2022).", "limits": "There is no silicon channel, gate metal or fixed charge, and the layer was put at the interface by hand. The potentials have no explicit long-range electrostatics. PET-MAD's energies favour large dipoles more than r²SCAN's do, so it probably exaggerates differences between layers. The slab's free faces can set its gap. The melt's height is fixed by an assumed volume for each oxide, which the added thickness mostly repeats.", "note": "This is one small glass. Its step scatters from glass to glass by 0.6 to 1.2 V, depending on the layer, so only the mean of many is a prediction. A state's shares are as the DFT code divides it among the atoms, and another division would give other shares.", "zero_of_the_shifts": "The blank only adds HfO₂ to HfO₂, which should shift nothing, yet its vacuum step lies 0.26 ± 0.05 V from that of the stack with no layer, for an unknown cause. So the zero of these shifts is unsure by about that much, and those from the blank were mostly more negative than the measured ones.", "threshold_shift_of_all_cells_V": {"mean": -0.614, "standard_error": 0.071, "cells": 126, "mean_from_the_stack_with_no_layer": -0.345}, "r2SCAN": {"vacuum_step_hafnia_less_silica_eV": -1.836, "slab_gap_eV": 3.943, "highest_filled_state_shares": {"O": 0.93, "Si": 0.0, "Hf": 0.04, "Y": 0.01, "Tl": 0.01}, "lowest_empty_state_shares": {"O": 0.4, "Si": 0.01, "Hf": 0.18, "Y": 0.06, "Tl": 0.36}, "threshold_shift_V": -0.163, "largest_force_left_eV_per_angstrom": 0.082, "dopants": {"Tl": {"effective_coordination_number": 2.58, "oxygen_bond_angstrom": 2.579, "share_of_its_oxygens_on_Si": 0.4, "share_of_its_oxygens_on_Hf": 0.4}, "Y": {"effective_coordination_number": 4.9, "oxygen_bond_angstrom": 2.233, "share_of_its_oxygens_on_Si": 0.38, "share_of_its_oxygens_on_Hf": 0.58}}, "Si_O_Si_bridges": 44, "oxygens_on_one_Si": 8, "O_O_bonds": 0}, "HSE06_on_that_structure": {"vacuum_step_hafnia_less_silica_eV": -1.961, "slab_gap_eV": 4.77}, "structure_from_the_learned_potentials": {"cell_angstrom": [10.5, 10.5, 29.0], "elements": "O O O O Si O O Si O O O Si O O Si O O Si O O O O O O O O O O Si O Si O Si O O Si O Si O O O O Si O Si O O Si O O Si Si Si O O Si O O O O O Si Si O Si Si O Si Si Si O O O O O O O O O O O Hf Hf O Hf Hf O O O O O O O O O O O O O Hf O Hf O Hf O O O Hf O O O O Hf O O O O O Hf O Hf O Hf Hf Hf Hf Hf Hf Hf Hf O O O Hf Hf O O Hf O O O Hf O Hf O Y Tl O Tl O O O Y Y Y O Y Y O O O O", "tags": "101111010100111100110011010010011000100010010101010101110000000101001001112111112221212111222121222222121211122211112212112111112122122222221112111111111111111111", "positions_angstrom": [[1.13, 1.54, 10.243], [8.316, 8.392, 5.462], [4.325, 3.668, 11.711], [1.483, 8.035, 13.986], [1.364, 1.137, 11.852], [8.314, 3.267, 12.564], [6.318, 6.711, 5.283], [4.266, 2.063, 11.527], [1.421, 1.264, 5.537], [6.176, 10.168, 10.402], [6.534, 1.057, 5.962], [5.37, 5.598, 5.975], [3.759, 9.634, 10.196], [4.366, 5.198, 9.631], [8.866, 7.547, 10.956], [2.902, 1.568, 12.202], [9.181, 1.003, 5.603], [1.27, 0.757, 8.834], [1.255, 10.037, 12.11], [0.413, 1.843, 12.902], [0.269, 9.429, 5.738], [5.67, 9.144, 5.77], [7.62, 7.103, 11.913], [3.144, 7.505, 8.844], [2.613, 5.385, 7.578], [6.706, 4.369, 10.727], [7.86, 4.992, 8.139], [8.038, 2.604, 7.32], [5.182, 4.818, 10.956], [3.978, 0.631, 5.738], [2.709, 4.539, 6.194], [9.301, 6.272, 10.033], [2.538, 8.59, 9.926], [3.137, 3.019, 6.491], [5.168, 0.045, 8.035], [8.206, 8.943, 8.362], [1.392, 9.616, 9.305], [0.126, 0.5, 6.121], [1.202, 4.577, 5.602], [2.591, 0.856, 7.907], [5.52, 1.385, 12.323], [9.595, 8.329, 7.783], [6.825, 8.054, 6.044], [5.147, 6.115, 11.958], [2.78, 1.459, 6.406], [4.426, 1.642, 9.974], [8.992, 4.563, 5.8], [6.403, 6.746, 12.906], [10.44, 6.802, 5.809], [7.463, 1.838, 10.565], [10.389, 5.257, 6.282], [0.506, 8.894, 12.995], [3.793, 6.082, 8.419], [10.015, 8.02, 12.014], [9.192, 3.711, 10.022], [6.805, 0.668, 11.5], [3.939, 5.173, 5.306], [8.042, 10.459, 7.796], [7.034, 8.044, 7.673], [0.086, 0.824, 7.733], [4.993, 6.322, 7.375], [9.786, 8.22, 6.168], [7.77, 4.099, 6.79], [8.374, 8.74, 9.959], [9.235, 4.966, 9.009], [4.853, 0.102, 9.585], [6.305, 4.276, 6.131], [5.329, 0.082, 6.412], [7.942, 3.311, 11.007], [7.97, 1.132, 6.685], [10.423, 5.112, 7.917], [2.351, 7.762, 11.293], [5.677, 9.404, 17.678], [10.116, 9.735, 14.132], [5.771, 7.272, 23.663], [8.334, 0.246, 15.722], [3.05, 2.078, 18.368], [9.661, 3.202, 20.046], [9.66, 7.386, 19.928], [6.798, 5.664, 14.041], [8.533, 2.021, 21.9], [1.813, 9.018, 23.289], [4.4, 0.269, 22.19], [4.386, 10.339, 19.892], [9.647, 3.771, 22.19], [5.944, 5.348, 19.453], [5.812, 5.516, 21.707], [3.646, 6.746, 15.31], [5.571, 7.896, 13.669], [4.426, 7.513, 20.05], [8.213, 7.267, 23.715], [2.961, 0.269, 23.714], [3.284, 5.519, 21.901], [2.07, 5.582, 17.885], [0.52, 7.271, 23.661], [10.234, 7.28, 16.626], [5.771, 3.768, 23.664], [0.563, 9.017, 21.704], [2.961, 3.768, 23.717], [1.813, 5.518, 23.289], [8.212, 0.268, 23.713], [7.065, 9.018, 23.29], [7.496, 5.345, 17.119], [1.814, 2.017, 23.289], [7.092, 3.842, 19.684], [0.562, 5.519, 21.703], [6.945, 7.148, 19.223], [10.338, 9.288, 19.116], [1.407, 7.733, 19.12], [3.284, 2.02, 21.9], [8.535, 9.018, 21.9], [8.533, 5.52, 21.899], [8.542, 6.868, 17.871], [8.585, 9.128, 18.03], [4.412, 4.104, 20.094], [5.568, 1.329, 16.735], [8.212, 3.77, 23.717], [5.811, 2.011, 21.707], [2.909, 8.938, 19.66], [0.561, 2.01, 21.705], [7.178, 0.279, 17.328], [9.659, 0.493, 20.053], [7.064, 2.017, 23.291], [6.061, 8.978, 19.587], [3.289, 4.055, 18.483], [0.756, 5.787, 19.494], [0.923, 2.026, 19.583], [7.891, 2.082, 19.892], [4.398, 3.77, 22.193], [3.946, 0.455, 17.499], [2.961, 7.268, 23.714], [5.812, 9.017, 21.707], [1.708, 3.934, 19.806], [9.65, 0.27, 22.188], [7.064, 5.519, 23.291], [3.284, 9.019, 21.9], [0.521, 3.771, 23.659], [4.399, 7.271, 22.19], [5.771, 0.27, 23.663], [0.52, 0.269, 23.661], [7.784, 0.062, 12.557], [9.319, 8.952, 15.872], [7.023, 0.25, 19.536], [9.65, 7.27, 22.188], [0.34, 9.805, 17.078], [3.447, 7.419, 13.163], [4.532, 2.538, 14.805], [0.37, 2.296, 17.728], [9.38, 5.114, 13.791], [4.872, 5.165, 17.756], [9.808, 5.317, 18.339], [7.686, 7.784, 16.091], [0.778, 1.176, 15.958], [9.102, 3.642, 17.148], [5.864, 6.518, 15.842], [2.905, 0.842, 15.875], [8.949, 1.436, 13.701], [2.02, 7.451, 16.564], [8.062, 1.969, 17.919], [1.581, 10.49, 19.538], [9.756, 2.755, 15.316], [3.151, 9.048, 17.676]]}, "structure_after_r2SCAN": {"cell_angstrom": [10.5, 10.5, 29.0], "elements": "O O O O Si O O Si O O O Si O O Si O O Si O O O O O O O O O O Si O Si O Si O O Si O Si O O O O Si O Si O O Si O O Si Si Si O O Si O O O O O Si Si O Si Si O Si Si Si O O O O O O O O O O O Hf Hf O Hf Hf O O O O O O O O O O O O O Hf O Hf O Hf O O O Hf O O O O Hf O O O O O Hf O Hf O Hf Hf Hf Hf Hf Hf Hf Hf O O O Hf Hf O O Hf O O O Hf O Hf O Y Tl O Tl O O O Y Y Y O Y Y O O O O", "tags": "101111010100111100110011010010011000100010010101010101110000000101001001112111112221212111222121222222121211122211112212112111112122122222221112111111111111111111", "positions_angstrom": [[1.149, 1.598, 10.216], [8.316, 8.392, 5.462], [4.435, 3.675, 11.719], [1.518, 8.28, 13.911], [1.404, 1.25, 11.826], [8.201, 3.334, 12.423], [6.318, 6.711, 5.283], [4.323, 2.072, 11.528], [1.421, 1.264, 5.537], [6.151, 10.143, 10.375], [6.534, 1.057, 5.962], [5.37, 5.598, 5.975], [3.731, 9.628, 10.204], [4.292, 5.207, 9.658], [8.903, 7.557, 10.922], [2.938, 1.644, 12.201], [9.181, 1.003, 5.603], [1.27, 0.757, 8.834], [1.272, 10.151, 12.016], [0.484, 1.978, 12.914], [0.269, 9.429, 5.738], [5.67, 9.144, 5.77], [7.692, 7.052, 11.875], [3.154, 7.524, 8.807], [2.613, 5.385, 7.578], [6.694, 4.479, 10.593], [7.86, 4.992, 8.139], [8.038, 2.604, 7.32], [5.182, 4.881, 10.941], [3.978, 0.631, 5.738], [2.709, 4.539, 6.194], [9.347, 6.268, 10.025], [2.512, 8.59, 9.874], [3.137, 3.019, 6.491], [5.168, 0.045, 8.035], [8.206, 8.943, 8.362], [1.372, 9.626, 9.281], [0.126, 0.5, 6.121], [1.202, 4.577, 5.602], [2.591, 0.856, 7.907], [5.566, 1.36, 12.303], [9.595, 8.329, 7.783], [6.825, 8.054, 6.044], [5.164, 6.178, 11.939], [2.78, 1.459, 6.406], [4.412, 1.636, 9.975], [8.992, 4.563, 5.8], [6.449, 6.8, 12.856], [10.44, 6.802, 5.809], [7.315, 1.911, 10.398], [10.389, 5.257, 6.282], [0.491, 9.032, 12.893], [3.793, 6.082, 8.419], [10.052, 8.094, 11.941], [9.185, 3.692, 9.984], [6.813, 0.7, 11.385], [3.939, 5.173, 5.306], [8.042, 10.459, 7.796], [7.034, 8.044, 7.673], [0.086, 0.824, 7.733], [4.993, 6.322, 7.375], [9.786, 8.22, 6.168], [7.77, 4.099, 6.79], [8.365, 8.74, 9.95], [9.235, 4.966, 9.009], [4.824, 0.098, 9.574], [6.305, 4.276, 6.131], [5.329, 0.082, 6.412], [7.85, 3.353, 10.864], [7.97, 1.132, 6.685], [10.423, 5.112, 7.917], [2.283, 7.776, 11.236], [5.645, 9.954, 17.373], [10.049, 9.913, 13.926], [5.783, 7.855, 23.34], [8.137, 0.625, 15.402], [3.003, 2.622, 18.15], [9.674, 3.766, 19.708], [9.657, 7.929, 19.628], [6.774, 5.785, 14.064], [8.546, 2.604, 21.578], [1.826, 9.6, 22.966], [4.412, 0.852, 21.867], [4.359, 10.929, 19.557], [9.659, 4.354, 21.867], [6.009, 5.836, 19.074], [5.824, 6.098, 21.384], [3.688, 7.165, 15.113], [5.702, 8.075, 13.496], [4.401, 8.122, 19.726], [8.225, 7.85, 23.392], [2.973, 0.851, 23.391], [3.297, 6.102, 21.579], [2.065, 6.134, 17.601], [0.532, 7.853, 23.338], [10.283, 7.952, 16.613], [5.783, 4.351, 23.342], [0.575, 9.6, 21.381], [2.973, 4.351, 23.394], [1.825, 6.101, 22.966], [8.224, 0.851, 23.391], [7.078, 9.6, 22.968], [7.353, 5.837, 17.254], [1.826, 2.599, 22.967], [7.092, 4.342, 19.544], [0.574, 6.102, 21.38], [6.933, 7.697, 19.088], [10.333, 9.868, 18.772], [1.413, 8.297, 18.872], [3.296, 2.603, 21.578], [8.548, 9.601, 21.577], [8.545, 6.102, 21.576], [8.525, 7.404, 17.768], [8.482, 9.667, 17.821], [4.435, 4.668, 19.773], [5.546, 1.978, 16.587], [8.224, 4.353, 23.394], [5.824, 2.593, 21.384], [2.884, 9.518, 19.376], [0.573, 2.592, 21.382], [7.117, 0.853, 17.075], [9.646, 1.059, 19.732], [7.076, 2.6, 22.968], [6.047, 9.523, 19.283], [3.267, 4.595, 18.216], [0.761, 6.344, 19.184], [0.921, 2.614, 19.259], [7.903, 2.604, 19.597], [4.411, 4.353, 21.871], [3.925, 1.028, 17.264], [2.973, 7.851, 23.392], [5.824, 9.599, 21.384], [1.712, 4.512, 19.549], [9.662, 0.852, 21.865], [7.076, 6.101, 22.969], [3.296, 9.601, 21.577], [0.533, 4.353, 23.336], [4.411, 7.853, 21.868], [5.784, 0.852, 23.34], [0.532, 0.852, 23.338], [7.943, 0.155, 12.312], [9.235, 9.415, 15.698], [6.969, 0.826, 19.249], [9.662, 7.852, 21.865], [0.19, 10.527, 16.802], [3.536, 7.772, 13.016], [4.616, 3.277, 14.706], [0.441, 3.002, 17.379], [9.698, 5.064, 13.307], [4.814, 5.652, 17.414], [9.829, 5.85, 18.022], [7.721, 8.114, 15.935], [0.826, 1.792, 15.648], [9.092, 4.181, 16.857], [5.847, 6.912, 15.708], [2.938, 1.497, 15.629], [8.902, 1.597, 13.534], [2.048, 7.957, 16.302], [8.111, 2.497, 17.62], [1.55, 11.069, 19.206], [9.645, 3.192, 15.02], [3.098, 9.631, 17.367]]}, "run_times": ["melt and quench of 2 cells with the learned potential PET-MAD, 64 runs (162 atoms): 1,993 to 5,493 s each on 4 vCPUs (AMD EPYC, Intel Xeon).", "r²SCAN relaxation, 126 runs (162 atoms): 98 to 1,571 s each on 16 vCPUs (AMD EPYC, Intel Xeon).", "HSE06 single point, 3 runs (162 atoms): 834 to 1,563 s each on 16 vCPUs (Intel Xeon)."]}